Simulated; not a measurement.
{"formula": "SnGeTe2", "space_group": "R3m", "property": "surface energy and band edges", "of": {"face": "(0 1 -1 2)", "terminations": ["half a plane of Ge, with Te at 0.76 Å beneath it as cut", "half a plane of Ge, with Te at 0.54 Å beneath it as cut"]}, "method": {"name": "r²SCAN+rVV10 on a slab", "program": "dft"}, "notes": ["The cut leaves half of one plane on each side, and a face that ends in a whole plane can have very different values.", "The cut breaks 8.4 Ge–Te (2.81 to 3.26 Å) and 2.8 Sn–Te (2.96 Å) bonds per nm², for the two new faces together.", "The slab's two sides differ, so its energy and stress are their means, and any pair of numbers is in the order of the terminations.", "The slab is bare and stoichiometric. A learned potential (PET-OMat) chose its cut.", "The values leave out spin–orbit coupling.", "The remaining notes are on the crystal's structure and ground state.", "With spin–orbit coupling a gap in r²SCAN+rVV10 is usually too narrow, so it needn't be nearer the real one than the gap without."], "caution": "Some of these results are doubtful; see the notes after them.", "structure": {"cell": {"a": 4.184, "c": 24.708}, "sites": [["Sn", "3a", 0, 0, 0], ["Ge", "3a", 0, 0, 0.1752], ["Te", "3a", 0, 0, 0.5974], ["Te", "3a", 0, 0, 0.7841]], "relaxed_in": "r²SCAN+rVV10", "starting_structure": "a calculated one from the Alexandria database", "slab": {"atoms": 48, "thickness_A": 20.9, "surface_cell": {"a": 8.37, "b": 8.58, "gamma": 90.0}}}, "values": {"mean_surface_energy_J_per_m2": null, "ionisation_energy_eV": null, "electron_affinity_eV": null}, "ground_state": {"method": "r²SCAN+rVV10", "program": "dft", "energy_above_hull_meV_per_atom": 63, "magnetic_order": "none"}, "notes_on_the_results": {"notes": ["As cut, the slab seems to have an electric field inside, from a polar cut or from charge that passes between its sides, and it wasn't relaxed. Another termination of this face needn't have one. Such a field tilts a slab's levels, and makes its energy depend on its thickness. So its figures are unreliable, and none is given as a value.", "The remaining notes are on the crystal's structure and ground state.", "Another structure of this formula, one from Alexandria in space group R-3m, lies 27 meV per atom below the crystal.", "In r²SCAN+rVV10, a gap as narrow as this crystal's is often half the real one, or less."], "on_the_method": {"known_error": "None applies, since it gives no value."}}, "run_times": {"this_property": ["The learned potential PET-OMat, first guess at the structure, which DFT may not use (4 atoms): 12 s on 4 vCPUs (AMD EPYC).", "The learned potential PET-OMat, screening and relaxations of candidate slabs, 6 runs (at most 128 atoms): from 32 s (1 face) to 2.8 min (12 faces) on 16 vCPUs, summing to 7.1 min.", "r²SCAN+rVV10 single point, 16 runs: from 13 s (4 atoms, 245 k-points) to 2.0 min (4 atoms, 1,729 k-points) on 4 vCPUs (AMD EPYC), summing to 11 min.", "r²SCAN+rVV10 single point, 33 runs: from 14 s (12 atoms, 169 k-points, cell with vacuum) to 4.5 min (56 atoms, 42 k-points, cell with vacuum) on 16 vCPUs, summing to 50 min.", "r²SCAN+rVV10 relaxation in a fixed cell, 3 runs (cell with vacuum): from 51 s (28 atoms, 18 k-points, 6 steps) to 78 s (28 atoms, 36 k-points, 6 steps) on 16 vCPUs (AMD EPYC), summing to 3.1 min.", "r²SCAN+rVV10 single point with band energies (28 atoms, 78 k-points, bands at 21 k-points, cell with vacuum): 1.7 min on 16 vCPUs (AMD EPYC).", "r²SCAN+rVV10 single point with band energies (4 atoms, 196 k-points, bands at 1 k-point): 8 s on 4 vCPUs (AMD EPYC).", "HSE06 single point with band energies (4 atoms, 196 k-points, bands at 7 k-points): 33 s on 16 vCPUs (AMD EPYC).", "HSE06 single point (20 atoms, 15 k-points, cell with vacuum): 12 min on 16 vCPUs (AMD EPYC).", "Together these used 21 vCPU-hours.", "These runs were for 13 cuts of its faces together."]}}